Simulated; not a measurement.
{"formula": "Ni5RuZn6", "space_group": "Cmmm", "property": "Mössbauer parameters", "of": {"nucleus": "99Ru"}, "method": {"name": "r²SCAN", "program": "dft", "known_error": "In our tests its isomer shifts missed 11 measured ones by 0.06 mm/s on average, of a range of 1.9."}, "notes": ["The parameters are for atoms at rest. Velocities are for the γ ray of 89.4 keV. The coupling is eQVzz, for the excited level's tabulated quadrupole moment Q of +231 mb (Stone, IAEA, INDC(NDS)-0833, 2021).", "The isomer shift is against Ru metal, from the density at the nucleus by a straight line that is fitted to the measured shifts of 11 sites. Four of those are complex ions, which we calculated in salts of our own choice. We haven't compared this nucleus's calculated couplings with measured ones."], "caution": "Some of these results are doubtful; see the notes after them.", "structure": {"cell": {"a": 4.037, "b": 12.096, "c": 5.836}, "sites": [["Ni", "2a", 0, 0, 0], ["Ni", "4i", 0, 0.3327, 0], ["Ni", "4j", 0, 0.3329, 0.5], ["Ru", "2d", 0, 0, 0.5], ["Zn", "4l", 0, 0.5, 0.2413], ["Zn", "8n", 0, 0.1694, 0.2468]], "relaxed_in": "r²SCAN", "starting_structure": "a calculated one from the Alexandria database"}, "values": {"sites": {"Ru": {"isomer_shift_mm_per_s": -0.52, "quadrupole_coupling_mm_per_s": 0.03}}}, "ground_state": {"method": "r²SCAN", "program": "dft", "energy_above_hull_meV_per_atom": 23, "magnetic_order": "none"}, "notes_on_the_results": {"notes": ["At Ru, a coarser mesh of k-points changes the quadrupole coupling by 0.01 mm/s.", "So its gradient, in 10²¹ V/m², isn't given as a value: Vzz = +0.40 along a and η = 0.86.", "By Löwdin's projections, Ru's d orbitals hold 8.02 electrons, and dxy + dx²−y² − (dxz + dyz)/2 − dz² is −0.03, with z along the axis of Vzz. These counts move charge from anions to cations, so they compare only between sites with like neighbours, and to about 0.03 electron. A positive imbalance makes Vzz more positive, but uneven p orbitals, which aren't counted, often outweigh it."]}, "run_times": {"this_property": ["r²SCAN single point with electric field gradients (12 atoms, 1,344 k-points): 24 s on 16 vCPUs (AMD EPYC).", "r²SCAN single point with electric field gradients (12 atoms, 576 k-points): 32 s on 4 vCPUs (AMD EPYC).", "r²SCAN single point (12 atoms, 576 k-points): 45 s on 4 vCPUs (AMD EPYC).", "Together these used 12 vCPU-minutes."]}}